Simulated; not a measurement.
{"formula": "ZrNbFe2", "space_group": "Fm-3m", "property": "Bader charges", "method": {"name": "r²SCAN, with Bader's analysis of the density", "program": "our DFT code", "known_error": "In our tests on over 100 crystals, our DFT code's and VASP's mean charges of an element differed by 0.01 e in the median, and by about 0.3 e at most, in perchlorates, where our DFT code's match a calculation with all the electrons."}, "notes": ["A Bader charge is not an oxidation state: in a salt it's usually smaller, and in an alloy it also counts how the atoms share the space.", "Our own script averages the atoms' charges, and gives any maximum of the density on a bond between two like atoms of a non-metal or metalloid to those atoms.", "Electrons between the atoms, as in an electride, count as an atom's unless the density has a maximum there.", "The remaining notes are on the crystal's structure and ground state.", "r²SCAN puts the magnetic metals Cr, Fe and Co too low in energy beside many of their compounds, so one that has been made can seem unstable, most of all where that element is among its competing phases.", "r²SCAN can give a metal moments that are too large, or that the real one lacks, and can choose the wrong order."], "caution": "The crystal's structure or ground state is in some doubt; see the notes after the results.", "values": {"mean_charges_e": {"Zr": 1.31, "Nb": 0.59, "Fe": -0.95}, "mean_basin_volumes_Å3": {"Zr": 13.5, "Nb": 16.0, "Fe": 15.9}}, "structure": {"cell": {"a": 6.26}, "sites": [["Zr", "4a", 0, 0, 0], ["Nb", "4b", 0.5, 0.5, 0.5], ["Fe", "8c", 0.25, 0.25, 0.25]], "relaxed_in": "r²SCAN", "starting_structure": "a calculated one from the Alexandria database"}, "ground_state": {"method": "r²SCAN", "program": "our DFT code", "energy_above_hull_meV_per_atom": 176, "magnetic_order": "antiferromagnetic"}, "notes_on_the_results": {"notes": ["The remaining notes are on the crystal's structure and ground state.", "In its magnetic order, a distortion strains the crystal by up to 1.6%, which is averaged out in the structure that is given."]}, "run_times": {"this_property": ["Our DFT code, r²SCAN single point with Bader charges (8 atoms, 1,728 k-points, spin-polarised): 33 s on 16 vCPUs (AMD EPYC)."]}}